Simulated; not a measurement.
{"formula": "Rb3CuCl4", "space_group": "Pmn2_1", "property": "Bader charges", "method": {"name": "r²SCAN+rVV10, with Bader's analysis of the density", "program": "our DFT code", "known_error": "In our tests on over 100 crystals, our DFT code's and VASP's mean charges of an element differed by 0.01 e in the median, and by about 0.3 e at most, in perchlorates, where our DFT code's match a calculation with all the electrons."}, "notes": ["Sites are numbered by element in the order of the structure's list, and are given only where an element's atoms differ by 0.05 e or more.", "A Bader charge is not an oxidation state: in a salt it's usually smaller, and in an alloy it also counts how the atoms share the space.", "Our own script averages the atoms' charges, and gives any maximum of the density on a bond between two like atoms of a non-metal or metalloid to those atoms.", "The remaining notes are on the crystal's structure and ground state.", "r²SCAN binds monovalent Cu in halides too weakly against divalent Cu and the metal, by 0.3 to 0.5 eV for each Cu atom in our tests against measurement. So it makes the real CuCl, CuBr and CuI unstable, and halides with less Cu too stable.", "r²SCAN+rVV10 puts Cu's and Ag's filled d levels too high, so such a compound's gap is typically 1 to 2 eV too narrow, and can close."], "structure": {"cell": {"a": 12.709, "b": 9.8, "c": 4.554}, "sites": [["Rb", "2a", 0, 0.1303, 0], ["Rb", "4b", 0.1647, 0.6713, 0.4419], ["Cu", "2a", 0, 0.3967, 0.5766], ["Cl", "2a", 0, 0.5521, 0.9387], ["Cl", "2a", 0, 0.9099, 0.4965], ["Cl", "4b", 0.1549, 0.3089, 0.4483]], "relaxed_in": "r²SCAN+rVV10", "starting_structure": "a calculated one from the Alexandria database"}, "values": {"mean_charges_e": {"Rb": 0.86, "Cu": 0.57, "Cl": -0.78}, "charges_of_unlike_sites_e": {"Cl1": -0.75, "Cl2": -0.86, "Cl3": -0.76}, "mean_basin_volumes_Å3": {"Rb": 28.3, "Cu": 15.3, "Cl": 36.2}}, "ground_state": {"method": "r²SCAN+rVV10", "program": "our DFT code", "energy_above_hull_meV_per_atom": 94, "magnetic_order": "none"}, "notes_on_the_results": {"notes": ["The basins leave out 14% of the cell, where the density is under 0.001 electrons per bohr³."]}, "run_times": {"this_property": ["Our DFT code, r²SCAN+rVV10 single point with Bader charges (16 atoms, 72 k-points): 28 s on 16 vCPUs (Intel Xeon)."]}}